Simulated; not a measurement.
{"formula": "MgHf4Ir5", "space_group": "P4/mmm", "property": "Bader charges", "method": {"name": "r²SCAN, with Bader's analysis of the density", "program": "our DFT code", "known_error": "In our tests on over 100 crystals, our DFT code's and VASP's mean charges of an element differed by 0.01 e in the median, and by about 0.3 e at most, in perchlorates, where our DFT code's match a calculation with all the electrons."}, "notes": ["Sites are numbered by element in the order of the structure's list, and are given only where an element's atoms differ by 0.05 e or more.", "A Bader charge is not an oxidation state: in a salt it's usually smaller, and in an alloy it also counts how the atoms share the space.", "Our own script averages the atoms' charges, and gives any maximum of the density on a bond between two like atoms of a non-metal or metalloid to those atoms.", "Electrons between the atoms, as in an electride, count as an atom's unless the density has a maximum there.", "The values leave out spin–orbit coupling."], "values": {"mean_charges_e": {"Mg": 1.61, "Hf": 1.79, "Ir": -1.76}, "charges_of_unlike_sites_e": {"Ir1": -1.75, "Ir2": -1.81, "Ir3": -1.71}, "mean_basin_volumes_Å3": {"Mg": 5.2, "Hf": 12.1, "Ir": 23.2}}, "structure": {"cell": {"a": 3.325, "c": 15.37}, "sites": [["Mg", "1a", 0, 0, 0], ["Hf", "2g", 0, 0, 0.1922], ["Hf", "2g", 0, 0, 0.3982], ["Ir", "1d", 0.5, 0.5, 0.5], ["Ir", "2h", 0.5, 0.5, 0.1], ["Ir", "2h", 0.5, 0.5, 0.299]], "relaxed_in": "r²SCAN", "starting_structure": "a calculated one from the Alexandria database"}, "ground_state": {"method": "r²SCAN", "program": "our DFT code", "energy_above_hull_meV_per_atom": 75, "magnetic_order": "none"}, "run_times": {"this_property": ["Our DFT code, r²SCAN single point with Bader charges (10 atoms, 512 k-points): 53 s on 4 vCPUs (Intel Xeon)."]}}